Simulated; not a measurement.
{"formula": "C21H16ClNO", "space_group": "P-1", "property": "Bader charges", "method": {"name": "r²SCAN+rVV10, with Bader's analysis of the density", "program": "our DFT code", "known_error": "In our tests on over 100 crystals, our DFT code's and VASP's mean charges of an element differed by 0.01 e in the median, and by about 0.3 e at most, in perchlorates, where our DFT code's match a calculation with all the electrons."}, "notes": ["Sites are numbered by element in the order of the structure's list, and are given only where an element's atoms differ by 0.05 e or more.", "A Bader charge is not an oxidation state: in a salt it's usually smaller, and in an alloy it also counts how the atoms share the space.", "Our own script averages the atoms' charges, and gives any maximum of the density on a bond between two like atoms of a non-metal or metalloid to those atoms.", "The remaining notes are on the crystal's structure and ground state.", "In a crystal of molecules, the gap in r²SCAN+rVV10 was typically 35 to 45% narrower than by G₀W₀ in our tests."], "structure": {"cell": {"a": 8.257, "b": 9.712, "c": 10.934, "alpha": 86.14, "beta": 75.44, "gamma": 69.49}, "sites": [["C", "2i", 0.0258, 0.1462, 0.3911], ["C", "2i", 0.0375, 0.0036, 0.2154], ["C", "2i", 0.0418, 0.9416, 0.6619], ["C", "2i", 0.1724, 0.1794, 0.3205], ["C", "2i", 0.182, 0.0395, 0.143], ["C", "2i", 0.1742, 0.4343, 0.6419], ["C", "2i", 0.1846, 0.3189, 0.7252], ["C", "2i", 0.2486, 0.1283, 0.1962], ["C", "2i", 0.2494, 0.6153, 0.0281], ["C", "2i", 0.2547, 0.9912, 0.0091], ["C", "2i", 0.2753, 0.0932, 0.9174], ["C", "2i", 0.276, 0.4892, 0.0995], ["C", "2i", 0.3091, 0.4193, 0.5325], ["C", "2i", 0.3045, 0.729, 0.0536], ["C", "2i", 0.3267, 0.1857, 0.6976], ["C", "2i", 0.3342, 0.0598, 0.7846], ["C", "2i", 0.3587, 0.4746, 0.198], ["C", "2i", 0.3879, 0.712, 0.1528], ["C", "2i", 0.4145, 0.5866, 0.2244], ["C", "2i", 0.452, 0.2871, 0.5044], ["C", "2i", 0.4591, 0.1697, 0.5854], ["H", "2i", 0.0147, 0.0647, 0.8263], ["H", "2i", 0.0347, 0.8125, 0.5123], ["H", "2i", 0.0618, 0.5363, 0.6631], ["H", "2i", 0.0798, 0.3314, 0.8109], ["H", "2i", 0.1571, 0.9668, 0.6086], ["H", "2i", 0.2287, 0.2436, 0.3633], ["H", "2i", 0.2312, 0.4038, 0.0772], ["H", "2i", 0.2345, 0.206, 0.9489], ["H", "2i", 0.302, 0.5108, 0.4691], ["H", "2i", 0.3143, 0.8345, 0.8798], ["H", "2i", 0.3636, 0.1533, 0.1414], ["H", "2i", 0.3825, 0.3749, 0.252], ["H", "2i", 0.4355, 0.7972, 0.1712], ["H", "2i", 0.4842, 0.5751, 0.2983], ["H", "2i", 0.4327, 0.9349, 0.4363], ["H", "2i", 0.4434, 0.726, 0.5815], ["O", "2i", 0.3868, 0.9324, 0.739], ["N", "2i", 0.2846, 0.8511, 0.9758], ["Cl", "2i", 0.1477, 0.6312, 0.9046]], "relaxed_in": "r²SCAN+rVV10", "starting_structure": "a measured one from the Crystallography Open Database"}, "values": {"mean_charges_e": {"C": 0.06, "H": 0.09, "O": -1.2, "N": -1.35, "Cl": -0.25}, "charges_of_unlike_sites_e": {"C1": -0.04, "C2": -0.03, "C3": -0.02, "C4": -0.04, "C5": -0.02, "C6": -0.04, "C7": -0.05, "C8": -0.03, "C9": 0.05, "C10": 0.49, "C11": -0.05, "C12": 0.01, "C13": -0.06, "C14": 0.44, "C15": -0.05, "C16": 0.92, "C17": -0.03, "C18": -0.01, "C19": -0.02, "C20": -0.04, "C21": -0.04, "H1": 0.06, "H2": 0.05, "H3": 0.06, "H4": 0.06, "H5": 0.07, "H6": 0.06, "H7": 0.07, "H8": 0.05, "H9": 0.05, "H10": 0.51, "H11": 0.06, "H12": 0.06, "H13": 0.07, "H14": 0.07, "H15": 0.07, "H16": 0.07}, "mean_basin_volumes_Å3": {"C": 10.7, "H": 6.3, "O": 16.2, "N": 13.0, "Cl": 29.8}}, "ground_state": {"method": "r²SCAN+rVV10", "program": "our DFT code", "energy_above_hull_meV_per_atom": 223, "magnetic_order": "none"}, "notes_on_the_results": {"notes": ["The basins leave out 3% of the cell, where the density is under 0.001 electrons per bohr³.", "The remaining notes are on the crystal's structure and ground state.", "Its volume ends 8% smaller than in the measured structure from which it began. The calculation leaves out thermal and zero-point expansion."]}, "run_times": {"this_property": ["Our DFT code, r²SCAN+rVV10 single point with Bader charges (80 atoms, 60 k-points): 68 s on 16 vCPUs (Intel Xeon)."]}}